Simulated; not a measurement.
{"formula": "ScTiZn2", "space_group": "P4/mmm", "property": "a calculation that gave no result", "of": {"calculation": "magnetocrystalline anisotropy", "settings": {"functional": "r2SCAN", "self-consistent": false}}, "method": {"name": "magnetocrystalline anisotropy, for the crystal as relaxed in r²SCAN", "program": "dft"}, "notes": ["The remaining notes are on the crystal's structure and ground state.", "r²SCAN can give a metal moments that are too large, or that the real one lacks, and can choose the wrong order."], "caution": "The crystal's structure or ground state is in some doubt; see the notes after the results.", "structure": {"cell": {"a": 3.271, "c": 6.312}, "sites": [["Sc", "1a", 0, 0, 0], ["Ti", "1b", 0, 0, 0.5], ["Zn", "2h", 0.5, 0.5, 0.2683]], "relaxed_in": "r²SCAN", "starting_structure": "a calculated one from the Alexandria database"}, "ground_state": {"method": "r²SCAN", "program": "dft", "energy_above_hull_meV_per_atom": 29, "magnetic_order": "antiferromagnetic"}, "notes_on_the_results": {"notes": ["The anisotropy is not settled, since the spins' response to spin–orbit coupling could not be solved.", "The remaining notes are on the crystal's structure and ground state.", "In its magnetic order, a distortion strains the crystal by up to 0.6%, which is averaged out in the structure that is given."]}, "run_times": {"this_calculation": ["r²SCAN single point with force-theorem magnetic anisotropy, stopped by an error (8 atoms, 256 k-points, spin-polarised): 19 s on 16 vCPUs (AMD EPYC)."]}}